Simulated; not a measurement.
{"material": "Ca on AlGaN₂(000-1)", "family": "contacts to nitride semiconductors", "design": {"semiconductor": "AlGaN2", "face": "(000-1)", "contact": "Ca"}, "name": "Ca on AlGaN₂(000-1)", "semiconductor": "AlGaN2", "semiconductor_face": "(000-1)", "contact": "Ca", "contact_structure": "fcc", "contact_space_group": "Fm-3m", "spin": "none, so any magnetic order is left out", "terminating_element": null, "segregated_element": null, "method": "Periodic cells of alternating semiconductor and contact, each with two interfaces and its own orientation of the contact, which takes the strain. The learned potential PET-MAD chose each cell's endings and arrangement. Our DFT code then relaxed all but the semiconductor's middle in r²SCAN (PAW, 480 eV). A barrier joins r²SCAN's Fermi level to the bulk's HSE06 band edges through the electrostatic potential in that middle, with spin–orbit coupling in the valence edge. It is the named face's, and the interface energy is the mean of that face's and the opposite one's. The interface energy is against the bulk semiconductor and the strained contact, whose strain energy is the learned potential's, at the chemical potentials given, which are in the middle of any range that is left free, and against the pure element for any added atoms. That with no reservoir has each cell at the potentials that favour it least, of those that the two crystals allow with the difference between the two mixed elements held as given. A relaxation has settled once its forces are under 0.12 eV/Å and the next step promises under 0.03 eV, or once they are under 0.35 eV/Å and two steps have gained under 0.03 eV.", "check_against_measurements": {"summary": "This method failed its comparison with measurements on such contacts. Against published electron barriers of 13 contacts on GaN and AlN, it was 1.16 eV off (root mean square), though studies of n-type and p-type layers differ by more than that among themselves. Within one study, the difference between two contacts was 1.00 eV off, which is worse than the 0.42 eV of predicting none. AlGaN₂, BN, most compounds and interface energies are unchecked. That comparison came before the search was made to favour stoichiometric faces, and a rerun of most of its cases was still worse than predicting none. The calculated gaps of GaN and AlN are 3.15 and 5.61 eV, against a measured 3.43 (Liu et al., MRS Proceedings) and 6.02 (Physical Review B 82, 075208, 2010). So these values are this method's, and aren't known to be a real contact's.", "properties": {}}, "notes": ["across this face the ordered alloy is a stack of pure planes, and each face is tried with only three of its four endings, so which parent compound's layer the contact meets, and a surplus of up to a plane, needn't be a preference", "on this polar face the barrier is rough, as the potential's slope in the semiconductor's middle is followed in a straight line to the face", "every interface is clean and at 0 K; the search lets the outer 3 to 4 Å of each crystal mix, which for a reactive metal can take up most or all of the contact, as that may be only 11 Å thick", "the search is short and can miss the lowest arrangement, and the barriers have no image lowering or band bending", "the k-mesh is shifted to leave out the zone's centre, so states at a band's very edge aren't sampled; a negative barrier means that the Fermi level lies in the band, and its size is rough", "VASP supplied the band edges' small steps from the k-mesh to the true extrema, and the spin–orbit shift", "the two mixed elements' chemical potentials differ as the energies of formation of AlN and GaN do, or as nearly as the contact allows", "in choosing the cells, any more or less N than a stoichiometric face has was priced at whichever end of the semiconductor's range of chemical potentials favours it least", "AlGaN₂ is an ordered crystal, which stands for the alloy with equal parts", "the search could add or remove outer atoms, so the element that meets the contact needn't be the one that usually ends this face"], "caution": "Some of these results are doubtful; see the notes after them.", "electron_barrier_eV": 1.66, "hole_barrier_eV": 2.53, "hse06_band_gap_eV": 4.18, "interface_energy_J_per_m2": -0.04, "interface_energy_with_no_reservoir_J_per_m2": 0.27, "values_are": "means over the cells", "cells_without_a_result": 0, "barrier_standard_error_eV": 0.41, "barrier_standard_error_is": "from these cells' scatter", "chemical_potentials_against_the_elements_eV": {"Al": -2.6, "Ga": -0.65, "N": -0.65, "Ca": 0.0}, "cells": [{"contact_face": "(100)", "contact_strains_percent": [-2.1, -5.9], "area_angstrom2": 42.8, "formula": "Al20Ca15Ga20N43", "electron_barrier_eV": 2.06, "hole_barrier_eV": 2.12, "interface_energy_J_per_m2": -0.21, "rough_electron_barrier_at_the_opposite_face_eV": 0.82, "k_mesh": [6, 4, 1], "largest_force_eV_per_angstrom": 0.048, "relaxation_settled": true, "thickest_mixed_layer_angstrom": 2.4, "contact_atoms": 15, "contact_atoms_over_3.6_angstrom_from_the_semiconductors": 5, "structure_from_the_learned_potential": {"lattice_angstrom": [[4.718, 2.724, 0.0], [-6.291, 5.448, 0.0], [-2.49, 1.472, 33.743]], "species": ["N", "Ca", "Ca", "Ca", "N", "N", "Ca", "Ca", "Ca", "Ga", "Ga", "N", "N", "N", "N", "N", "Ga", "Ga", "Ga", "Al", "Al", "Al", "Al", "Al", "N", "N", "N", "N", "N", "Ga", "Ga", "Ga", "Ga", "Ga", "N", "N", "N", "N", "N", "Al", "Al", "Al", "Al", "Al", "N", "N", "N", "N", "N", "Ga", "Ga", "Ga", "Ga", "Ga", "N", "N", "N", "N", "N", "Al", "Al", "Al", "Al", "Al", "N", "N", "N", "N", "N", "Ga", "Ga", "Ga", "Ga", "Ga", "N", "N", "N", "N", "N", "Al", "Al", "Al", "Al", "Al", "N", "N", "N", "N", "N", "Ca", "Ca", "Ca", "Ca", "Ca", "Ca", "Ca", "Ca", "Ca"], "cartesian_positions_angstrom": [[-3.0, 3.73, -12.666], [-0.327, 5.277, -12.808], [-1.607, 1.838, -12.471], [-3.947, 5.88, -12.473], [-4.344, 6.048, -10.14], [3.054, 4.12, -10.136], [-1.777, 7.751, -10.364], [1.099, 2.772, -10.371], [-2.792, 3.855, -10.25], [-4.632, 6.277, -8.18], [3.117, 3.747, -8.178], [4.708, 2.707, -7.496], [1.556, 2.721, -7.488], [-0.023, 5.432, -7.085], [-1.54, 2.709, -7.224], [-3.14, 5.481, -7.231], [-1.512, 6.22, -7.996], [-0.081, 3.741, -7.976], [-3.155, 3.625, -7.204], [-3.158, 5.538, -5.319], [-1.5, 2.667, -5.315], [-0.046, 5.42, -5.233], [0.0, 0.006, -5.504], [1.582, 2.719, -5.499], [-4.754, 6.376, -4.859], [-3.122, 3.646, -4.868], [-1.581, 6.394, -4.797], [3.148, 3.59, -4.857], [0.031, 3.604, -4.796], [-4.718, 6.356, -2.846], [-3.145, 3.632, -2.846], [-1.573, 6.356, -2.846], [3.145, 3.632, -2.846], [0.0, 3.632, -2.846], [-3.145, 5.448, -2.178], [-1.573, 2.724, -2.178], [0.0, 5.448, -2.178], [0.0, 0.0, -2.178], [1.573, 2.724, -2.178], [-3.145, 5.448, -0.286], [-1.573, 2.724, -0.286], [0.0, 5.448, -0.286], [0.0, 0.0, -0.286], [1.573, 2.724, -0.286], [-4.718, 6.356, 0.286], [-3.145, 3.632, 0.286], [-1.573, 6.356, 0.286], [3.145, 3.632, 0.286], [0.0, 3.632, 0.286], [-4.718, 6.356, 2.252], [-3.145, 3.632, 2.252], [-1.573, 6.356, 2.252], [3.145, 3.632, 2.252], [0.0, 3.632, 2.252], [-3.145, 5.448, 2.919], [-1.573, 2.724, 2.919], [0.0, 5.448, 2.919], [0.0, 0.0, 2.919], [1.573, 2.724, 2.919], [-3.143, 5.447, 4.809], [-1.573, 2.726, 4.809], [0.003, 5.45, 4.808], [0.0, -0.0, 4.811], [1.573, 2.724, 4.812], [-4.716, 6.352, 5.386], [-3.145, 3.632, 5.399], [-1.57, 6.352, 5.391], [3.144, 3.635, 5.388], [-0.003, 3.636, 5.39], [-0.007, 3.646, 7.344], [-1.563, 6.347, 7.346], [-4.72, 6.342, 7.341], [3.135, 3.638, 7.344], [-3.136, 3.638, 7.358], [1.554, 2.717, 7.98], [-1.587, 8.162, 7.989], [-3.136, 5.453, 8.032], [-1.566, 2.732, 8.035], [0.016, 5.457, 8.047], [1.534, 2.663, 9.846], [4.646, 2.726, 9.86], [-3.143, 5.497, 9.913], [-1.54, 2.699, 9.919], [0.064, 5.479, 9.934], [-4.762, 6.327, 10.479], [3.089, 3.608, 10.473], [0.021, 3.657, 10.607], [-1.534, 6.359, 10.61], [-3.101, 3.669, 10.63], [-1.585, 4.511, 12.23], [-5.111, 5.034, 12.325], [1.832, 3.798, 12.364], [-0.27, 2.148, 15.499], [-2.9, 6.714, 15.631], [0.759, 5.838, 15.612], [2.035, 3.612, 18.383], [-5.261, 5.342, 18.673], [-1.524, 4.334, 18.403]]}, "structure_relaxed_in_r2scan": {"lattice_angstrom": [[4.718, 2.724, 0.0], [-6.291, 5.448, 0.0], [-2.528, 1.444, 33.683]], "species": ["N", "Ca", "Ca", "Ca", "N", "N", "Ca", "Ca", "Ca", "Ga", "Ga", "N", "N", "N", "N", "N", "Ga", "Ga", "Ga", "Al", "Al", "Al", "Al", "Al", "N", "N", "N", "N", "N", "Ga", "Ga", "Ga", "Ga", "Ga", "N", "N", "N", "N", "N", "Al", "Al", "Al", "Al", "Al", "N", "N", "N", "N", "N", "Ga", "Ga", "Ga", "Ga", "Ga", "N", "N", "N", "N", "N", "Al", "Al", "Al", "Al", "Al", "N", "N", "N", "N", "N", "Ga", "Ga", "Ga", "Ga", "Ga", "N", "N", "N", "N", "N", "Al", "Al", "Al", "Al", "Al", "N", "N", "N", "N", "N", "Ca", "Ca", "Ca", "Ca", "Ca", "Ca", "Ca", "Ca", "Ca"], "cartesian_positions_angstrom": [[-2.942, 3.762, -12.534], [-0.263, 5.309, -12.666], [-1.592, 1.841, -12.408], [-3.926, 5.891, -12.409], [-4.345, 6.051, -10.098], [3.057, 4.115, -10.097], [-1.752, 7.795, -10.354], [1.148, 2.768, -10.36], [-2.68, 3.917, -10.139], [-4.628, 6.283, -8.148], [3.123, 3.749, -8.147], [4.713, 2.744, -7.443], [1.587, 2.711, -7.439], [-0.041, 5.424, -7.103], [-1.548, 2.725, -7.214], [-3.131, 5.468, -7.218], [-1.513, 6.245, -8.076], [-0.068, 3.736, -8.073], [-3.174, 3.615, -7.209], [-3.157, 5.533, -5.33], [-1.505, 2.672, -5.328], [-0.061, 5.413, -5.262], [0.002, 0.011, -5.508], [1.583, 2.721, -5.506], [-4.747, 6.375, -4.833], [-3.132, 3.64, -4.842], [-1.583, 6.393, -4.783], [3.147, 3.597, -4.832], [0.027, 3.605, -4.782], [-4.718, 6.356, -2.846], [-3.145, 3.632, -2.846], [-1.573, 6.356, -2.846], [3.145, 3.632, -2.846], [0.0, 3.632, -2.846], [-3.145, 5.448, -2.178], [-1.573, 2.724, -2.178], [0.0, 5.448, -2.178], [0.0, 0.0, -2.178], [1.573, 2.724, -2.178], [-3.145, 5.448, -0.286], [-1.573, 2.724, -0.286], [0.0, 5.448, -0.286], [0.0, 0.0, -0.286], [1.573, 2.724, -0.286], [-4.718, 6.356, 0.286], [-3.145, 3.632, 0.286], [-1.573, 6.356, 0.286], [3.145, 3.632, 0.286], [0.0, 3.632, 0.286], [-4.718, 6.356, 2.252], [-3.145, 3.632, 2.252], [-1.573, 6.356, 2.252], [3.145, 3.632, 2.252], [0.0, 3.632, 2.252], [-3.145, 5.448, 2.919], [-1.573, 2.724, 2.919], [0.0, 5.448, 2.919], [0.0, 0.0, 2.919], [1.573, 2.724, 2.919], [-3.144, 5.447, 4.817], [-1.574, 2.727, 4.816], [0.002, 5.45, 4.815], [-0.001, -0.0, 4.819], [1.572, 2.725, 4.82], [-4.716, 6.353, 5.379], [-3.145, 3.634, 5.391], [-1.569, 6.353, 5.383], [3.144, 3.637, 5.38], [-0.003, 3.638, 5.381], [-0.007, 3.648, 7.348], [-1.561, 6.349, 7.351], [-4.719, 6.344, 7.347], [3.136, 3.639, 7.35], [-3.136, 3.64, 7.363], [1.555, 2.719, 7.966], [-1.585, 8.163, 7.978], [-3.134, 5.456, 8.016], [-1.566, 2.733, 8.018], [0.016, 5.457, 8.034], [1.532, 2.668, 9.847], [4.651, 2.728, 9.867], [-3.139, 5.498, 9.92], [-1.544, 2.7, 9.923], [0.064, 5.478, 9.943], [-4.758, 6.331, 10.462], [3.088, 3.608, 10.448], [0.022, 3.653, 10.584], [-1.531, 6.362, 10.59], [-3.097, 3.675, 10.599], [-1.582, 4.494, 12.257], [-5.109, 5.031, 12.343], [1.864, 3.735, 12.399], [-0.293, 2.125, 15.522], [-2.911, 6.686, 15.617], [0.75, 5.815, 15.581], [2.032, 3.573, 18.372], [-5.261, 5.332, 18.717], [-1.56, 4.33, 18.406]]}}, {"contact_face": "(111)", "contact_strains_percent": [5.7, 5.7], "area_angstrom2": 60.0, "formula": "Al28Ca21Ga28N59", "electron_barrier_eV": 1.25, "hole_barrier_eV": 2.93, "interface_energy_J_per_m2": 0.14, "rough_electron_barrier_at_the_opposite_face_eV": 0.8, "k_mesh": [4, 4, 1], "largest_force_eV_per_angstrom": 0.208, "relaxation_settled": true, "thickest_mixed_layer_angstrom": 3.0, "contact_atoms": 21, "contact_atoms_over_3.6_angstrom_from_the_semiconductors": 7, "structure_from_the_learned_potential": {"lattice_angstrom": [[6.291, 5.448, 0.0], [-7.864, 2.724, 0.0], [4.871, -0.778, 34.653]], "species": ["N", "Ca", "N", "N", "Ca", "Ca", "Ca", "Ga", "Ga", "N", "N", "N", "N", "N", "N", "N", "Ga", "Ga", "Ga", "Ga", "Ga", "Al", "Al", "Al", "Al", "Al", "Al", "Al", "N", "N", "N", "N", "N", "N", "N", "Ga", "Ga", "Ga", "Ga", "Ga", "Ga", "Ga", "N", "N", "N", "N", "N", "N", "N", "Al", "Al", "Al", "Al", "Al", "Al", "Al", "N", "N", "N", "N", "N", "N", "N", "Ga", "Ga", "Ga", "Ga", "Ga", "Ga", "Ga", "N", "N", "N", "N", "N", "N", "N", "Al", "Al", "Al", "Al", "Al", "Al", "Al", "N", "N", "N", "N", "N", "N", "N", "Ga", "Ga", "Ga", "Ga", "Ga", "Ga", "Ga", "N", "N", "N", "N", "N", "N", "N", "Al", "Al", "Al", "Al", "Al", "Al", "Al", "N", "N", "N", "N", "N", "N", "N", "Ca", "Ca", "Ca", "Ca", "Ca", "Ca", "Ca", "Ca", "Ca", "Ca", "Ca", "Ca", "Ca", "Ca", "Ca", "Ca", "Ca"], "cartesian_positions_angstrom": [[-4.158, 2.144, -13.124], [-0.126, 0.485, -10.403], [-1.924, 6.363, -10.176], [-5.822, 3.884, -10.152], [-4.173, 2.21, -10.605], [-0.525, 4.596, -10.2], [-4.204, 5.628, -9.988], [-1.656, 6.421, -8.151], [-6.126, 3.628, -8.177], [0.041, 0.056, -7.454], [-0.092, 5.46, -7.338], [-1.615, 2.691, -7.17], [-3.134, 5.449, -7.312], [3.125, 5.527, -7.19], [1.593, 2.666, -7.25], [-4.677, 2.665, -7.365], [-1.659, 0.972, -8.05], [-3.066, 3.558, -8.173], [1.556, 6.238, -8.18], [-0.022, 3.591, -7.326], [3.148, 3.693, -7.227], [-4.713, 2.717, -5.467], [-3.068, 5.402, -5.379], [-1.626, 2.695, -5.304], [-0.004, 5.528, -5.392], [0.007, 0.006, -5.486], [1.572, 2.644, -5.291], [3.142, 5.532, -5.306], [-6.292, 3.588, -4.828], [3.158, 3.626, -4.903], [-3.165, 3.626, -4.799], [-1.571, 6.38, -4.836], [-1.545, 0.897, -4.797], [0.004, 3.647, -4.889], [1.56, 6.378, -4.803], [-6.291, 3.632, -2.846], [3.145, 3.632, -2.846], [-3.145, 3.632, -2.846], [-1.573, 6.356, -2.846], [-1.573, 0.908, -2.846], [0.0, 3.632, -2.846], [1.573, 6.356, -2.846], [-4.718, 2.724, -2.178], [-3.145, 5.448, -2.178], [-1.573, 2.724, -2.178], [0.0, 5.448, -2.178], [0.0, 0.0, -2.178], [1.573, 2.724, -2.178], [3.145, 5.448, -2.178], [-4.718, 2.724, -0.286], [-3.145, 5.448, -0.286], [-1.573, 2.724, -0.286], [0.0, 5.448, -0.286], [0.0, 0.0, -0.286], [1.573, 2.724, -0.286], [3.145, 5.448, -0.286], [-6.291, 3.632, 0.286], [3.145, 3.632, 0.286], [-3.145, 3.632, 0.286], [-1.573, 6.356, 0.286], [-1.573, 0.908, 0.286], [0.0, 3.632, 0.286], [1.573, 6.356, 0.286], [-6.291, 3.632, 2.252], [3.145, 3.632, 2.252], [-3.145, 3.632, 2.252], [-1.573, 6.356, 2.252], [-1.573, 0.908, 2.252], [0.0, 3.632, 2.252], [1.573, 6.356, 2.252], [-4.718, 2.724, 2.919], [-3.145, 5.448, 2.919], [-1.573, 2.724, 2.919], [0.0, 5.448, 2.919], [0.0, 0.0, 2.919], [1.573, 2.724, 2.919], [3.145, 5.448, 2.919], [-4.718, 2.725, 4.802], [-3.144, 5.447, 4.802], [-1.574, 2.721, 4.801], [0.001, 5.448, 4.804], [-0.0, 0.004, 4.801], [1.575, 2.725, 4.802], [3.151, 5.448, 4.801], [-6.293, 3.634, 5.399], [3.148, 3.633, 5.399], [-3.146, 3.629, 5.399], [-1.575, 6.362, 5.389], [-1.572, 0.908, 5.412], [-0.004, 3.627, 5.389], [1.579, 6.355, 5.389], [1.589, 6.357, 7.328], [-0.009, 3.62, 7.327], [-1.58, 6.372, 7.328], [-3.152, 3.622, 7.344], [3.158, 3.634, 7.344], [-6.298, 3.644, 7.343], [-1.573, 0.909, 7.364], [-0.001, 5.45, 7.963], [1.577, 2.744, 8.025], [-4.736, 2.72, 8.026], [-3.132, 5.436, 8.027], [-1.58, 2.723, 8.06], [3.149, 5.445, 8.06], [0.001, 0.008, 8.06], [0.001, 5.45, 9.793], [1.587, 2.804, 9.883], [-4.792, 2.699, 9.884], [-3.083, 5.4, 9.886], [-1.598, 2.765, 9.929], [3.126, 5.408, 9.93], [-7.815, 2.73, 9.931], [-0.006, 3.667, 10.573], [1.546, 6.336, 10.578], [-1.541, 6.347, 10.578], [-3.214, 3.581, 10.605], [-6.302, 3.72, 10.603], [3.225, 3.601, 10.605], [-1.574, 0.91, 10.707], [-4.72, 4.541, 12.219], [4.841, 4.439, 12.31], [-3.294, 1.766, 12.311], [0.03, 1.985, 12.31], [0.007, 5.459, 12.447], [-2.318, 4.784, 15.502], [1.738, 3.706, 15.529], [-5.642, 2.346, 15.59], [-1.534, 0.902, 15.751], [-3.22, 2.592, 18.728], [0.618, 1.437, 19.104], [0.089, 5.339, 18.601], [4.04, 3.964, 18.634], [2.695, 5.588, 22.033], [-1.169, 7.293, 21.54], [-0.733, 3.144, 21.909], [-4.918, 4.477, 21.505]]}, "structure_relaxed_in_r2scan": {"lattice_angstrom": [[6.291, 5.448, 0.0], [-7.864, 2.724, 0.0], [4.858, -0.697, 34.626]], "species": ["N", "Ca", "N", "N", "Ca", "Ca", "Ca", "Ga", "Ga", "N", "N", "N", "N", "N", "N", "N", "Ga", "Ga", "Ga", "Ga", "Ga", "Al", "Al", "Al", "Al", "Al", "Al", "Al", "N", "N", "N", "N", "N", "N", "N", "Ga", "Ga", "Ga", "Ga", "Ga", "Ga", "Ga", "N", "N", "N", "N", "N", "N", "N", "Al", "Al", "Al", "Al", "Al", "Al", "Al", "N", "N", "N", "N", "N", "N", "N", "Ga", "Ga", "Ga", "Ga", "Ga", "Ga", "Ga", "N", "N", "N", "N", "N", "N", "N", "Al", "Al", "Al", "Al", "Al", "Al", "Al", "N", "N", "N", "N", "N", "N", "N", "Ga", "Ga", "Ga", "Ga", "Ga", "Ga", "Ga", "N", "N", "N", "N", "N", "N", "N", "Al", "Al", "Al", "Al", "Al", "Al", "Al", "N", "N", "N", "N", "N", "N", "N", "Ca", "Ca", "Ca", "Ca", "Ca", "Ca", "Ca", "Ca", "Ca", "Ca", "Ca", "Ca", "Ca", "Ca", "Ca", "Ca", "Ca"], "cartesian_positions_angstrom": [[-4.135, 2.091, -13.081], [-0.097, 0.431, -10.461], [-1.908, 6.334, -10.162], [-5.795, 3.833, -10.134], [-4.077, 2.204, -10.579], [-0.597, 4.532, -10.225], [-4.198, 5.606, -10.068], [-1.66, 6.428, -8.177], [-6.122, 3.601, -8.195], [0.063, 0.045, -7.447], [-0.096, 5.443, -7.329], [-1.61, 2.696, -7.168], [-3.14, 5.469, -7.293], [3.12, 5.526, -7.176], [1.598, 2.659, -7.24], [-4.672, 2.673, -7.335], [-1.69, 0.991, -8.186], [-3.068, 3.593, -8.165], [1.544, 6.245, -8.162], [-0.019, 3.573, -7.417], [3.142, 3.708, -7.318], [-4.716, 2.718, -5.469], [-3.083, 5.416, -5.391], [-1.618, 2.697, -5.326], [-0.011, 5.512, -5.409], [0.007, 0.01, -5.522], [1.572, 2.659, -5.305], [3.144, 5.523, -5.321], [-6.294, 3.598, -4.81], [3.156, 3.628, -4.844], [-3.163, 3.629, -4.786], [-1.572, 6.381, -4.818], [-1.547, 0.898, -4.783], [0.003, 3.645, -4.839], [1.557, 6.374, -4.788], [-6.291, 3.632, -2.846], [3.145, 3.632, -2.846], [-3.145, 3.632, -2.846], [-1.573, 6.356, -2.846], [-1.573, 0.908, -2.846], [0.0, 3.632, -2.846], [1.573, 6.356, -2.846], [-4.718, 2.724, -2.178], [-3.145, 5.448, -2.178], [-1.573, 2.724, -2.178], [0.0, 5.448, -2.178], [0.0, 0.0, -2.178], [1.573, 2.724, -2.178], [3.145, 5.448, -2.178], [-4.718, 2.724, -0.286], [-3.145, 5.448, -0.286], [-1.573, 2.724, -0.286], [0.0, 5.448, -0.286], [0.0, 0.0, -0.286], [1.573, 2.724, -0.286], [3.145, 5.448, -0.286], [-6.291, 3.632, 0.286], [3.145, 3.632, 0.286], [-3.145, 3.632, 0.286], [-1.573, 6.356, 0.286], [-1.573, 0.908, 0.286], [0.0, 3.632, 0.286], [1.573, 6.356, 0.286], [-6.291, 3.632, 2.252], [3.145, 3.632, 2.252], [-3.145, 3.632, 2.252], [-1.573, 6.356, 2.252], [-1.573, 0.908, 2.252], [0.0, 3.632, 2.252], [1.573, 6.356, 2.252], [-4.718, 2.724, 2.919], [-3.145, 5.448, 2.919], [-1.573, 2.724, 2.919], [0.0, 5.448, 2.919], [0.0, 0.0, 2.919], [1.573, 2.724, 2.919], [3.145, 5.448, 2.919], [-4.72, 2.723, 4.816], [-3.145, 5.446, 4.816], [-1.576, 2.72, 4.814], [-0.0, 5.448, 4.817], [-0.002, 0.004, 4.814], [1.573, 2.725, 4.816], [3.149, 5.446, 4.814], [-6.294, 3.634, 5.387], [3.149, 3.632, 5.388], [-3.147, 3.628, 5.387], [-1.575, 6.362, 5.38], [-1.573, 0.907, 5.398], [-0.005, 3.627, 5.38], [1.578, 6.354, 5.38], [1.585, 6.351, 7.343], [-0.011, 3.621, 7.343], [-1.577, 6.369, 7.343], [-3.154, 3.618, 7.355], [3.159, 3.631, 7.356], [-6.3, 3.643, 7.354], [-1.574, 0.907, 7.371], [-0.001, 5.447, 7.954], [1.576, 2.742, 7.996], [-4.739, 2.716, 7.996], [-3.131, 5.433, 7.997], [-1.581, 2.72, 8.03], [3.15, 5.443, 8.032], [-0.001, 0.007, 8.032], [-0.003, 5.444, 9.821], [1.587, 2.794, 9.892], [-4.788, 2.698, 9.892], [-3.091, 5.399, 9.894], [-1.601, 2.756, 9.937], [3.128, 5.408, 9.94], [-7.824, 2.73, 9.939], [-0.009, 3.656, 10.522], [1.55, 6.334, 10.528], [-1.546, 6.35, 10.526], [-3.217, 3.579, 10.543], [-6.301, 3.715, 10.546], [3.222, 3.596, 10.544], [-1.575, 0.908, 10.647], [-4.724, 4.526, 12.274], [4.849, 4.431, 12.361], [-3.294, 1.75, 12.366], [0.02, 2.005, 12.361], [0.016, 5.486, 12.523], [-2.298, 4.746, 15.446], [1.747, 3.763, 15.484], [-5.666, 2.353, 15.533], [-1.518, 0.895, 15.646], [-3.215, 2.548, 18.72], [0.574, 1.484, 19.107], [0.098, 5.352, 18.584], [4.12, 3.927, 18.545], [2.704, 5.597, 21.962], [-1.208, 7.331, 21.525], [-0.741, 3.172, 21.895], [-4.914, 4.478, 21.415]]}}], "notes_on_the_results": {"notes": ["in all of its cells the two crystals have mixed, so the interface isn't abrupt: the barrier there is that of the mixed layer found, and not of the contact's own crystal and face, and the interface energy includes the heat of that reaction, as far as this thin cell and short search let it go", "the search could add or remove atoms at the chemical potentials given, as if from a reservoir, and the interface energy includes what that gained; had the two crystals been their only source, with pure elements left over or the alloy's proportions shifted, the same cells would give 0.27 J/m², or less if those elements reacted in turn"]}, "run_times": ["structure search with the learned potential PET-MAD, 3 runs (98 to 138 atoms): 378 to 625 s each on 16 vCPUs (AMD EPYC, Intel Xeon).", "r²SCAN relaxation in our DFT code, 2 runs (98 to 136 atoms): 131 to 559 s each on 16 vCPUs (AMD EPYC, Intel Xeon).", "r²SCAN single point in our DFT code (98 atoms): 357 s on 16 vCPUs (Intel Xeon).", "r²SCAN single point in our DFT code (136 atoms): 122 s on 16 vCPUs (AMD EPYC)."]}